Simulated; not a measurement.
{"formula": "CsK2IrO2", "space_group": "Pnnm", "property": "band gap", "method": {"name": "HSE06, without phonons or spin–orbit coupling", "program": "dft", "known_error": "In our one test on a magnet of a 4d or 5d metal HSE06's gap was about 2 eV wider than the measured one, and in 44 magnetic insulators of 3d metals it missed by 0.7 eV on average."}, "notes": ["Whether the gap is direct is judged in the zone of the magnetic cell, which is twice as large as the crystal's primitive cell and folds its bands.", "Excitations within a partly filled d shell can absorb light far below this gap.", "Spin–orbit coupling, which is left out, may change this gap.", "The remaining notes are on the crystal's structure and ground state.", "The magnetic orders were compared without spin–orbit coupling, which is strong on Ir, and can change which is lowest.", "r²SCAN+rVV10 can choose the wrong magnetic order, or give one to a crystal that really has none."], "structure": {"cell": {"a": 5.933, "b": 10.178, "c": 4.735}, "sites": [["Cs", "2a", 0, 0, 0], ["K", "4g", 0.4227, 0.2303, 0], ["Ir", "2c", 0, 0.5, 0], ["O", "4g", 0.2126, 0.6374, 0]], "relaxed_in": "r²SCAN+rVV10", "starting_structure": "a calculated one from the Alexandria database"}, "values": {"band_gap_eV": 2.58, "gap_type": "direct", "least_direct_gap_eV": 2.58, "band_gap_with_spin_orbit_eV": null}, "ground_state": {"method": "r²SCAN+rVV10", "program": "dft", "energy_above_hull_meV_per_atom": 70, "band_gap_eV": 1.7, "band_gap_with_spin_orbit_eV": 1.58, "magnetic_order": "antiferromagnetic"}, "notes_on_the_results": {"notes": ["HSE06 with spin–orbit coupling isn't set up here for magnets. The change that the coupling makes in r²SCAN+rVV10 would leave a gap of 2.46 eV, but what it does to this partly filled shell there needn't hold in HSE06."]}, "run_times": {"this_property": ["HSE06 single point with band energies (24 atoms, 18 k-points, bands at 9 k-points, spin-polarised): 51 s on 32 vCPUs (AMD EPYC)."]}}